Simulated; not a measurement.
{"series": "CH3CH2OH* + F* → CH3CH2O* + HF* on Ru(0001)", "what_changes": "the layer that covers the face", "about": "These values are gathered from the members' own records, and the series may have further members that aren't given here. A pair of members is compared in the methods that have both. The methods disagree on it if two put it in opposite orders, each by more than any stated margin, and it's otherwise too close to tell if one is within that margin. Signs are counted likewise. A percentage is null where the mean size is within the margin. Agreement between methods doesn't show that they're right.", "quantities": [{"quantity": "the top above the reactants, in eV", "methods_and_checks": ["Plane-wave PAW DFT. rev-vdW-DF2 made the structures and vibrations, from starts that learned potentials proposed, and r²SCAN+rVV10, optB88-vdW and RPBE are single points on those structures. optB88-vdW is close kin to rev-vdW-DF2, so their agreement shows little. RPBE has no dispersion, so it binds large fragments too weakly, to the slab and to each other. A star marks what is adsorbed. Energies are electronic, with no zero-point energy unless they say so. PET-MAD ran with D3 dispersion. A covered cell keeps its whole layer, and no barrier to getting through that is counted. Against 15 barriers of small molecules on Ru, Rh, Ir and NiAl, derived from measurements (three are those of functionals that match molecular beams, one of them RPBE), the mean absolute error was 0.41 eV (46% of the mean size) in rev-vdW-DF2, 0.50 (55%) in r²SCAN+rVV10, 0.35 (39%) in optB88-vdW and 0.16 (18%) in RPBE. On average rev-vdW-DF2 put the 7 from the gas 0.56 eV (77%) too low, the 5 splittings on the surface 0.29 eV (31%) too low and the 3 recombinations 0.28 eV (22%) too high. In rev-vdW-DF2, 29 differences between them of over 0.2 eV (0.87 on average) were 58% off, and 86% had the right sign. So rev-vdW-DF2 missed our pass mark (0.2 eV and 25%, with differences under 50% off and 85% right in sign). RPBE met it. Trends between faces are barely tested. No measured case had a halogen, a precursor or a large ligand, or was on Mo or a silicide. That check is of clean faces. Among spectators only two values were checked, water's binding among O on Ru and CO's barrier to burning among O on Rh (with 0.44 of a layer, against the measured 0.5), and the mean absolute error was 0.18 eV (20% of the mean size) in rev-vdW-DF2, 0.33 (37%) in r²SCAN+rVV10, 0.18 (21%) in optB88-vdW and 0.27 (30%) in RPBE. These are too few for a pass."], "members": [{"member": "none", "rev-vdW-DF2": 0.14, "r²SCAN+rVV10": 0.19, "optB88-vdW": 0.16, "RPBE": 0.15}, {"member": "F*, 12 in the cell, or 11.8 a nm²", "note": "Its own record lists doubts.", "rev-vdW-DF2": 1.25, "r²SCAN+rVV10": 1.11, "optB88-vdW": 1.23, "RPBE": 1.31}], "agreement": {"margin": 0.05, "all methods but RPBE": {"on_each_member's_sign": {"agree": 2, "disagree": 0}, "on_each_pair's_order": {"agree": 1, "disagree": 0}}, "all methods": {"on_each_member's_sign": {"agree": 2, "disagree": 0}, "on_each_pair's_order": {"agree": 1, "disagree": 0}}, "r²SCAN+rVV10 against rev-vdW-DF2": {"on_each_member's_sign": {"agree": 2, "disagree": 0}, "on_each_pair's_order": {"agree": 1, "disagree": 0}, "mean_difference": -0.045, "mean_absolute_difference_as_percent_of_the_mean_size": 13.7, "mean_absolute_difference_in_changes_between_members_as_percent_of_their_mean_size": 17.1}, "optB88-vdW against rev-vdW-DF2": {"on_each_member's_sign": {"agree": 2, "disagree": 0}, "on_each_pair's_order": {"agree": 1, "disagree": 0}, "mean_difference": 0.0, "mean_absolute_difference_as_percent_of_the_mean_size": 2.9, "mean_absolute_difference_in_changes_between_members_as_percent_of_their_mean_size": 3.6}, "RPBE against rev-vdW-DF2": {"on_each_member's_sign": {"agree": 2, "disagree": 0}, "on_each_pair's_order": {"agree": 1, "disagree": 0}, "mean_difference": 0.035, "mean_absolute_difference_as_percent_of_the_mean_size": 5.0, "mean_absolute_difference_in_changes_between_members_as_percent_of_their_mean_size": 4.5}}}]}